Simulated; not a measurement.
{"formula": "MgZnTe2", "space_group": "P-4m2", "property": "point defect", "of": {"defect": "Tb on Zn's site"}, "method": {"name": "HSE06 supercell at one k-point, with the atoms held where r²SCAN+rVV10 left them after a search in PBEsol, and corrected for its size, with the 4f electrons of Tb held in the core, as many as Tb³⁺ has", "program": "VASP 6.6.1, with our DFT code for the band gap and the permittivities, and pydefect 0.10.1 for the correction", "known_error": "This sort of defect wasn't checked systematically, but donors' levels deeper than 0.1 eV were 0.3 eV from measured ones on average, and anion vacancies' 0.5 eV; any level at which the 4f shell of Tb gains or loses an electron is missing, and so is any charge that needs one."}, "notes": ["Charges from +1 to −1 were calculated, in a supercell of 48 atoms whose images lie 11.7 Å apart. There, at one mean-value k-point, away from Γ, VASP relaxed eleven defect structures with PBEsol, and then, with r²SCAN+rVV10, the best at each charge that the defect held. A relaxation stops, often at its first step in the second functional, once it is predicted to gain under 4 meV more in the first or 8 meV in the second, and that gain is counted. One that runs out of steps may have up to 50 meV left. The size correction (after Kumagai and Oba) uses a static permittivity of 8.6 to 8.8 by axis.", "Only the nearest neighbours are listed, so longer bonds may be left out.", "The remaining notes are on the crystal's structure and ground state.", "The gap in r²SCAN+rVV10 is typically 20 to 30% too narrow, by our tests.", "With spin–orbit coupling a gap in r²SCAN+rVV10 is usually too narrow, so it needn't be nearer the real one than the gap without."], "caution": "Some of these results are doubtful; see the notes after them.", "values": {"host_band_gap_eV": 2.54, "stable_charges": [1, 0], "further_charges_may_be_stable": true, "transition_levels": [{"charges": "+1/0", "above_valence_band_eV": 2.5, "below_conduction_band_eV": 0.05}]}, "structure": {"cell": {"a": 4.409, "c": 6.319}, "sites": [["Mg", "1a", 0, 0, 0], ["Zn", "1c", 0.5, 0.5, 0.5], ["Te", "2g", 0, 0.5, 0.2651]], "relaxed_in": "r²SCAN+rVV10", "starting_structure": "a calculated one, made by putting other elements into a structure from the Materials Project or the Crystallography Open Database and relaxing it with the learned potential PET-OMat"}, "ground_state": {"method": "r²SCAN+rVV10", "program": "our DFT code", "energy_above_hull_meV_per_atom": 21, "magnetic_order": "none"}, "notes_on_the_results": {"notes": ["VASP then ran HSE06 on four of the defect's structures and on the perfect cell, with the atoms held. Those are the states that were stable in r²SCAN or might become so, and the hybrid hasn't tested any other charge. The valence-band top is the perfect cell's highest level, moved by r²SCAN's step from its k-point to the true top, and the gap of 2.5 eV is HSE06's by our DFT code. These values leave out spin–orbit coupling, which narrows the ground state's gap by 0.26 eV.", "As the Fermi level rises through the gap, the defect's charge goes from +1 to 0. (+1/0) lies 2.50 eV above the valence-band top and 0.05 eV below the conduction-band bottom. No negative state was found to be stable in the gap (but no starting structure put a second electron into the first one's distortion).", "Counting from the valence-band top, the study from r²SCAN+rVV10's energies, in the same gap, has (+1/0) at 2.32 eV. That study's energy at a charge of 0 isn't plain r²SCAN's, whose self-interaction tends to spread a carrier. The trapped electron's energy is taken from its orbital, as calculated in the same structure without that carrier.", "At a charge of +1, it has 4 Te at 2.93 Å, where Zn had 4 Te at 2.66 Å. At a charge of 0, with one unpaired electron and 72% of the atoms' spin on one Tb, it has 4 Te at 2.93 to 2.96 Å, where Zn had 4 Te at 2.66 Å.", "The 4f electrons of Tb are held in the core, so any band edge, level or trapping that they would bring is left out. At a charge of −1 the extra electrons spread widely from each of the search's usual starting structures that settled in PBEsol, whose conduction band lies too low. So three distorted starting structures were relaxed again at a k-point where that band lies 0.39 eV higher. The lowest structure that kept those electrons localised was relaxed in r²SCAN+rVV10 at the usual k-point, and kept them there too.", "HSE06 often makes so wide a gap too narrow, by a few tenths of an eV or, in the widest, by over 2 eV, so levels may lie further from one edge or both than is given, and one just inside the true gap may be missed.", "The remaining notes are on the crystal's structure and ground state.", "Another structure of this formula, one from Alexandria in space group I-42d, lies 6 meV per atom below the crystal."]}, "run_times": {"this_property": ["Our DFT code, r²SCAN single point, 2 runs (4 atoms): 5 s (72 k-points) and 7 s (294 k-points) on 4 vCPUs (AMD EPYC).", "Our DFT code, r²SCAN single point with band energies, 2 runs (4 atoms, 72 k-points): 5 s (bands at 10 k-points) and 9 s (bands at 63 k-points) on 4 vCPUs (AMD EPYC).", "Our DFT code, HSE06 single point with band energies (4 atoms, 72 k-points, bands at 2 k-points): 29 s on 16 vCPUs (AMD EPYC).", "Our DFT code, r²SCAN single point with band energies (4 atoms, 245 k-points, bands at 4 k-points): 4 s on 4 vCPUs (Intel Xeon 6975P-C).", "Our DFT code, r²SCAN DFPT Γ-point phonons, permittivity and Born charges with their ground state (4 atoms, 108 k-points, 256-point k-mesh for the density and further k-points of its own for the field's response): 42 s on 4 vCPUs (Intel Xeon 6975P-C).", "pydefect, finite-size charge corrections, 19 runs: 2 to 3 s each on 4 vCPUs (AMD EPYC), summing to 50 s.", "Its runs, timed or not, include those on the perfect crystal, and the semilocal search for the defect's structures."]}}